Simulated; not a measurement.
{"formula": "HoRh2", "space_group": "Fd-3m", "property": "relaxed structure and ground state", "method": {"name": "PBE0", "program": "our DFT code", "in_general": "The crystal is relaxed with density functional theory in our DFT code, a plane-wave PAW code, using PBE0, a hybrid functional with a quarter of exact exchange, with spin. DFT starts from a learned potential's guess (PET-MAD or PET-OMat) where that lies near the starting structure, and from the starting structure too where the guess goes far. A few collinear magnetic orders are tried wherever a moment survives, and the relaxation keeps the starting symmetry unless such an order lowers it. All this is at 0 K, for perfectly ordered crystals, without zero-point energy, spin–orbit coupling, a Hubbard U or long-range dispersion forces. Here r²SCAN relaxes each crystal first and searches its magnetic orders. PBE0 then relaxes it again on a coarser k-mesh, and its energy is corrected to the usual mesh by the change that r²SCAN shows between the two. In HSE06, where we tested it, that leaves an error of about 2 meV per atom in an insulator, and up to 20 in a metal. Where both functionals give a crystal no moments and a gap of over 0.15 eV, and r²SCAN shows that the coarser mesh displaces its structure, that is corrected in the same way.", "caveats": ["Holding 4f in the core can leave false steps in formation energy against La and Lu, which keep it in the valence. We haven't measured them in PBE0. A frozen 4f shell overstates the lanthanides' contraction. In our r²SCAN tests against measured cells, insulators' volumes were typically 2% too large with Pr or Nd and 1 to 2% too small with Dy to Tm, against 0.5% too large with Y, La or Lu.", "Our PAW files hold the 4f electrons of Ho in the core, as those of a trivalent ion, so its 4f moments and levels are left out unless a method treats that shell by name."]}, "notes": ["Ho is calculated as trivalent, with its 4f electrons held in the core, so their moment and levels are left out. Its PAW file is pslibrary's, regenerated by Quantum ESPRESSO 7.5's atomic code with an added f projector that was set by agreement with VASP.", "Holding 4f in the core can leave false steps in formation energy against La and Lu, which keep it in the valence. We haven't measured them in PBE0. A frozen 4f shell overstates the lanthanides' contraction. In our r²SCAN tests against measured cells, insulators' volumes were typically 2% too large with Pr or Nd and 1 to 2% too small with Dy to Tm, against 0.5% too large with Y, La or Lu.", "PBE0 began from r²SCAN's result, and ran on a coarser k-mesh. Its energy is corrected to the usual mesh by the change that r²SCAN shows between the two, which in a metal leaves it uncertain by 5 to 20 meV per atom."], "values": {"volume_Å3_per_atom": 17.18, "density_g_per_cm3": 11.95, "band_gap_eV": 0.0, "magnetic_order_without_4f_moments": "none"}, "structure": {"origin_choice": 2, "cell": {"a": 7.442}, "sites": [["Ho", "8a", 0.125, 0.125, 0.125], ["Rh", "16d", 0.5, 0.5, 0.5]], "relaxed_in": "PBE0", "starting_structure": "a measured one from the Crystallography Open Database", "before_relaxation": {"space_group": "Fd-3m", "origin_choice": 2, "cell": {"a": 7.425}, "sites": [["Ho", "8a", 0.125, 0.125, 0.125], ["Rh", "16d", 0.5, 0.5, 0.5]]}}, "measured": ["Measured at an unlisted temperature: a = 7.425 Å (Loebich and Raub, Journal of the Less-Common Metals 46, 1, 1976; COD 1522391). The relaxed volume is 0.7% larger."], "notes_on_the_results": {"notes": ["Relaxed HoRh₂: space group Fd-3m, 6 atoms in the primitive cell, 17.18 Å³ per atom, 11.95 g/cm³", "Neighbours: Ho has 12 Rh at 3.09 Å and 4 Ho at 3.22 Å. Rh has 6 Rh at 2.63 Å and 6 Ho at 3.09 Å [icosahedron].", "Formation energy: −0.903 eV per atom, from hcp Ho (space group P6_3/mmc, with weak ferrimagnetic 5d moments in PBE0) and fcc Rh (space group Fm-3m).", "Magnetism: no moments. Ho's 4f moment is left out, since its 4f electrons are held in the core. No lower state with moments came from a search in r²SCAN, or from a start with high spins in PBE0.", "r²SCAN had relaxed the crystal to 17.30 Å³ per atom.", "Band gap (PBE0): none, so it is a metal."]}, "run_times": {"this_calculation": ["Our DFT code, r²SCAN single point, 7 runs (6 atoms): from 3 s (7×7×7 k-mesh, light settings) to 8 s (1,024 k-points) on 4 vCPUs, summing to 36 s.", "Our DFT code, r²SCAN relaxation (6 atoms, 7×7×7 k-mesh, 4 steps): 8 s on 4 vCPUs (AMD EPYC).", "Our DFT code, PBE0 single point, 3 runs (6 atoms, 5×5×5 k-mesh): from 35 s to 67 s (spin-polarised) on 16 vCPUs (AMD EPYC), summing to 2.4 min.", "Our DFT code, PBE0 relaxation (6 atoms, 5×5×5 k-mesh, 4 steps): 60 s on 16 vCPUs (AMD EPYC).", "Together these used 57 vCPU-minutes."]}}